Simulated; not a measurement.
{"formula": "PdPtSn", "space_group": "P6_3/mmc", "property": "band gap", "method": {"name": "HSE06, without phonons or spin–orbit coupling", "program": "dft", "known_error": "In our tests HSE06 closed several narrow gaps, of up to 0.3 eV, and an optical one of 0.75 eV. A zero can also be false where the real crystal has a lower symmetry."}, "structure": {"cell": {"a": 4.544, "c": 5.719}, "sites": [["Pd", "2a", 0, 0, 0], ["Pt", "2c", "1/3", "2/3", 0.25], ["Sn", "2d", "1/3", "2/3", 0.75]], "relaxed_in": "r²SCAN", "starting_structure": "a calculated one from the Open Quantum Materials Database"}, "values": {"band_gap_eV": 0.0, "band_gap_with_spin_orbit_eV": null}, "ground_state": {"method": "r²SCAN", "program": "dft", "energy_above_hull_meV_per_atom": 43, "band_gap_eV": 0.0, "band_gap_with_spin_orbit_eV": 0.0, "magnetic_order": "none"}, "notes_on_the_results": {"notes": ["HSE06 with spin–orbit coupling wasn't run, since so plain a metal would have no gap with it either.", "The remaining notes are on the crystal's structure and ground state.", "The crystal's relaxation began in space group Pnma with 12 atoms in the primitive cell, and ended within 0.03 Å of the higher symmetry of space group P6_3/mmc."]}, "run_times": {"this_property": ["HSE06 single point with band energies (6 atoms, 180 k-points, bands at 7 k-points): 15 s on 16 vCPUs (AMD EPYC)."]}}